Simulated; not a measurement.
{"series": "The ions of Ru(C2H4)(CO)ₙ, in the gas", "what_changes": "the number of CO ligands, n", "about": "These values are gathered from the members' own records, and the series may have further members that aren't given here. A pair of members is compared in the methods that have both. The methods disagree on it if two put it in opposite orders, each by more than any stated margin, and it's otherwise too close to tell if one is within that margin. Signs are counted likewise. A percentage is null where the mean size is within the margin. Agreement between methods doesn't show that they're right.", "quantities": [{"quantity": "the vertical ionisation energy, in eV", "methods_and_checks": ["Single points in PySCF, in a triple-zeta basis with diffuse functions (quadruple zeta for CCSD(T)), on ωB97X-D3(BJ) structures, with a shared spin–orbit shift and, unless the value is vertical, zero-point energy. A member may never have been made. The check that follows covers only the members that are marked as within it. On 24 measured vertical ionisation energies of transition metals' compounds (d⁰ and d¹⁰ halides and oxides, metallocenes and two carbonyls), ωB97M-V is off by a mean of 0.22 eV (2.3%), which passes the limit of 5% that was set beforehand, as do its trends."], "members": [{"member": "Ru(C2H4)", "ωB97M-V": 6.94, "PBE0-D3(BJ)": 6.9, "r²SCAN-D4": 6.97, "B2GP-PLYP-D3(BJ)": 6.96, "CCSD(T)": 6.9}, {"member": "Ru(C2H4)(CO)", "note": "The triplet of Ru(C2H4)(CO) lies too close to its singlet to be sure of its spin.", "ωB97M-V": 6.98, "PBE0-D3(BJ)": 7.01, "r²SCAN-D4": 7.03, "B2GP-PLYP-D3(BJ)": 7.28, "CCSD(T)": 7.2}, {"member": "Ru(C2H4)(CO)2", "ωB97M-V": 8.06, "PBE0-D3(BJ)": 8.21, "r²SCAN-D4": 8.3, "B2GP-PLYP-D3(BJ)": 8.53, "CCSD(T)": 8.33}, {"member": "Ru(C2H4)(CO)3", "ωB97M-V": 7.98, "PBE0-D3(BJ)": 8.11, "r²SCAN-D4": 8.18, "B2GP-PLYP-D3(BJ)": 8.39}, {"member": "Ru(C2H4)(CO)4", "ωB97M-V": 8.26, "PBE0-D3(BJ)": 8.38, "r²SCAN-D4": 8.44, "B2GP-PLYP-D3(BJ)": 8.61}], "agreement": {"margin": 0.05, "all methods": {"on_each_member's_sign": {"agree": 5, "disagree": 0}, "on_each_pair's_order": {"agree": 9, "disagree": 0, "too_close_to_tell": 1}}, "PBE0-D3(BJ) against ωB97M-V": {"on_each_member's_sign": {"agree": 5, "disagree": 0}, "on_each_pair's_order": {"agree": 9, "disagree": 0, "too_close_to_tell": 1}, "mean_difference": 0.078, "mean_absolute_difference_as_percent_of_the_mean_size": 1.2, "mean_absolute_difference_in_changes_between_members_as_percent_of_their_mean_size": 12.9}, "r²SCAN-D4 against ωB97M-V": {"on_each_member's_sign": {"agree": 5, "disagree": 0}, "on_each_pair's_order": {"agree": 9, "disagree": 0, "too_close_to_tell": 1}, "mean_difference": 0.14, "mean_absolute_difference_as_percent_of_the_mean_size": 1.8, "mean_absolute_difference_in_changes_between_members_as_percent_of_their_mean_size": 15.3}, "B2GP-PLYP-D3(BJ) against ωB97M-V": {"on_each_member's_sign": {"agree": 5, "disagree": 0}, "on_each_pair's_order": {"agree": 9, "disagree": 0, "too_close_to_tell": 1}, "mean_difference": 0.31, "mean_absolute_difference_as_percent_of_the_mean_size": 4.1, "mean_absolute_difference_in_changes_between_members_as_percent_of_their_mean_size": 27.2}, "CCSD(T) against ωB97M-V": {"on_each_member's_sign": {"agree": 3, "disagree": 0}, "on_each_pair's_order": {"agree": 2, "disagree": 0, "too_close_to_tell": 1}, "mean_difference": 0.15, "mean_absolute_difference_as_percent_of_the_mean_size": 2.4, "mean_absolute_difference_in_changes_between_members_as_percent_of_their_mean_size": 27.7}}}, {"quantity": "the adiabatic ionisation energy, in eV", "methods_and_checks": ["Single points in PySCF, in a triple-zeta basis with diffuse functions (quadruple zeta for CCSD(T)), on ωB97X-D3(BJ) structures, with a shared spin–orbit shift and, unless the value is vertical, zero-point energy. A member may never have been made. Each ion has the lowest form that any start reached. Other isomers weren't searched for, and may lie lower. The check that follows covers only the members that are marked as within it. On 23 measured adiabatic ionisation energies of transition metals' compounds (small oxides, carbonyls, Cp compounds and three monofluorides), ωB97M-V is off by a mean of 0.22 eV (2.9%), which passes the limit of 5% that was set beforehand, as do its trends."], "members": [{"member": "Ru(C2H4)", "ωB97M-V": 6.72, "PBE0-D3(BJ)": 6.79, "r²SCAN-D4": 6.91, "B2GP-PLYP-D3(BJ)": 6.82, "CCSD(T)": 6.81}, {"member": "Ru(C2H4)(CO)", "note": "The triplet of Ru(C2H4)(CO) lies too close to its singlet to be sure of its spin.", "ωB97M-V": 6.8, "PBE0-D3(BJ)": 6.92, "r²SCAN-D4": 7.0, "B2GP-PLYP-D3(BJ)": 7.23, "CCSD(T)": 7.12}, {"member": "Ru(C2H4)(CO)2", "note": "ωB97M-V is 0.36 eV from CCSD(T) for this value, so the main value is unsure.", "ωB97M-V": 6.95, "PBE0-D3(BJ)": 7.21, "r²SCAN-D4": 7.39, "B2GP-PLYP-D3(BJ)": 7.54, "CCSD(T)": 7.32}, {"member": "Ru(C2H4)(CO)3", "note": "ωB97M-V lies 0.33 eV outside the other functionals' range for this value, so the main value is unsure. In smaller compounds of transition metals where it did so, CCSD(T) usually lay towards the others.", "ωB97M-V": 6.96, "PBE0-D3(BJ)": 7.28, "r²SCAN-D4": 7.49, "B2GP-PLYP-D3(BJ)": 7.6}, {"member": "Ru(C2H4)(CO)4", "ωB97M-V": 7.37, "PBE0-D3(BJ)": 7.52, "r²SCAN-D4": 7.65, "B2GP-PLYP-D3(BJ)": 7.74}], "agreement": {"margin": 0.05, "all methods": {"on_each_member's_sign": {"agree": 5, "disagree": 0}, "on_each_pair's_order": {"agree": 9, "disagree": 0, "too_close_to_tell": 1}}, "PBE0-D3(BJ) against ωB97M-V": {"on_each_member's_sign": {"agree": 5, "disagree": 0}, "on_each_pair's_order": {"agree": 9, "disagree": 0, "too_close_to_tell": 1}, "mean_difference": 0.184, "mean_absolute_difference_as_percent_of_the_mean_size": 2.6, "mean_absolute_difference_in_changes_between_members_as_percent_of_their_mean_size": 43.8}, "r²SCAN-D4 against ωB97M-V": {"on_each_member's_sign": {"agree": 5, "disagree": 0}, "on_each_pair's_order": {"agree": 9, "disagree": 0, "too_close_to_tell": 1}, "mean_difference": 0.328, "mean_absolute_difference_as_percent_of_the_mean_size": 4.7, "mean_absolute_difference_in_changes_between_members_as_percent_of_their_mean_size": 63.0}, "B2GP-PLYP-D3(BJ) against ωB97M-V": {"on_each_member's_sign": {"agree": 5, "disagree": 0}, "on_each_pair's_order": {"agree": 9, "disagree": 0, "too_close_to_tell": 1}, "mean_difference": 0.426, "mean_absolute_difference_as_percent_of_the_mean_size": 6.1, "mean_absolute_difference_in_changes_between_members_as_percent_of_their_mean_size": 89.0}, "CCSD(T) against ωB97M-V": {"on_each_member's_sign": {"agree": 3, "disagree": 0}, "on_each_pair's_order": {"agree": 3, "disagree": 0}, "mean_difference": 0.26, "mean_absolute_difference_as_percent_of_the_mean_size": 3.8, "mean_absolute_difference_in_changes_between_members_as_percent_of_their_mean_size": 121.7}}}, {"quantity": "the adiabatic electron affinity, in eV", "methods_and_checks": ["Single points in PySCF, in a triple-zeta basis with diffuse functions (quadruple zeta for CCSD(T)), on ωB97X-D3(BJ) structures, with a shared spin–orbit shift and, unless the value is vertical, zero-point energy. A member may never have been made. Each ion has the lowest form that any start reached. Other isomers weren't searched for, and may lie lower. The check that follows covers only the members that are marked as within it. On 36 measured adiabatic electron affinities of transition metals' compounds (mostly oxides and carbonyls, with only two halides), ωB97M-V is off by a mean of 0.20 eV (9.8%), which passes the limit of 12% that was set beforehand, as do its trends."], "members": [{"member": "Ru(C2H4)", "note": "In ωB97M-V, Ru(C2H4)⁻ is a mixture of spins (⟨S²⟩ is 1.46, against 0.75 for a pure doublet), and no energy is corrected for that.", "ωB97M-V": 0.38, "PBE0-D3(BJ)": 0.44, "r²SCAN-D4": 0.57, "B2GP-PLYP-D3(BJ)": 0.36, "CCSD(T)": 0.57}, {"member": "Ru(C2H4)(CO)", "note": "The triplet of Ru(C2H4)(CO) lies too close to its singlet to be sure of its spin. In the reference determinant of B2GP-PLYP-D3(BJ), Ru(C2H4)(CO)⁻ is a mixture of spins (⟨S²⟩ is 0.95, against 0.75 for a pure doublet), which makes B2GP-PLYP-D3(BJ) less sure.", "ωB97M-V": 1.1, "PBE0-D3(BJ)": 1.13, "r²SCAN-D4": 1.22, "B2GP-PLYP-D3(BJ)": 1.12, "CCSD(T)": 1.17}, {"member": "Ru(C2H4)(CO)2", "ωB97M-V": 1.52, "PBE0-D3(BJ)": 1.56, "r²SCAN-D4": 1.59, "B2GP-PLYP-D3(BJ)": 1.51, "CCSD(T)": 1.52}, {"member": "Ru(C2H4)(CO)3", "ωB97M-V": 1.54, "PBE0-D3(BJ)": 1.66, "r²SCAN-D4": 1.79, "B2GP-PLYP-D3(BJ)": 1.72}, {"member": "Ru(C2H4)(CO)4", "note": "Ru(C2H4)(CO)4⁻ has 2 stretched or broken Ru–C bonds (4.10, 4.73 Å). Without the long bonds, its pieces are C4O4Ru (Hirshfeld charge -0.94) and C2H4 (Hirshfeld charge -0.06). So this value isn't comparable with an intact ion's.", "ωB97M-V": 0.56, "PBE0-D3(BJ)": 0.82, "r²SCAN-D4": 0.99, "B2GP-PLYP-D3(BJ)": 0.84}], "agreement": {"margin": 0.05, "all methods": {"on_each_member's_sign": {"agree": 5, "disagree": 0}, "on_each_pair's_order": {"agree": 9, "disagree": 0, "too_close_to_tell": 1}}, "PBE0-D3(BJ) against ωB97M-V": {"on_each_member's_sign": {"agree": 5, "disagree": 0}, "on_each_pair's_order": {"agree": 9, "disagree": 0, "too_close_to_tell": 1}, "mean_difference": 0.102, "mean_absolute_difference_as_percent_of_the_mean_size": 10.0, "mean_absolute_difference_in_changes_between_members_as_percent_of_their_mean_size": 16.5}, "r²SCAN-D4 against ωB97M-V": {"on_each_member's_sign": {"agree": 5, "disagree": 0}, "on_each_pair's_order": {"agree": 9, "disagree": 0, "too_close_to_tell": 1}, "mean_difference": 0.212, "mean_absolute_difference_as_percent_of_the_mean_size": 20.8, "mean_absolute_difference_in_changes_between_members_as_percent_of_their_mean_size": 25.9}, "B2GP-PLYP-D3(BJ) against ωB97M-V": {"on_each_member's_sign": {"agree": 5, "disagree": 0}, "on_each_pair's_order": {"agree": 9, "disagree": 0, "too_close_to_tell": 1}, "mean_difference": 0.09, "mean_absolute_difference_as_percent_of_the_mean_size": 10.0, "mean_absolute_difference_in_changes_between_members_as_percent_of_their_mean_size": 24.1}, "CCSD(T) against ωB97M-V": {"on_each_member's_sign": {"agree": 3, "disagree": 0}, "on_each_pair's_order": {"agree": 3, "disagree": 0}, "mean_difference": 0.0867, "mean_absolute_difference_as_percent_of_the_mean_size": 8.7, "mean_absolute_difference_in_changes_between_members_as_percent_of_their_mean_size": 16.7}}}, {"quantity": "the peak of the total cross section for ionisation by electrons, in Å²", "methods_and_checks": ["The binary-encounter-Bethe (BEB) model, on PySCF's Hartree–Fock orbitals with its threshold moved to DFT's ionisation energy, or on G₀W₀'s levels from ωB97X-D3(BJ). Both have core potentials beyond Ne. On 1 measured peak cross section of a transition metal's compound, BEB on Hartree–Fock's levels is off by 0.30 Å² (2.0%), but that is too few to judge."], "members": [{"member": "Ru(C2H4)", "BEB on Hartree–Fock's levels": 12.7, "BEB on G₀W₀'s levels": 15.1}, {"member": "Ru(C2H4)(CO)", "note": "The triplet of Ru(C2H4)(CO) lies too close to its singlet to be sure of its spin.", "BEB on Hartree–Fock's levels": 14.9, "BEB on G₀W₀'s levels": 17.1}, {"member": "Ru(C2H4)(CO)2", "BEB on Hartree–Fock's levels": 16.0, "BEB on G₀W₀'s levels": 18.6}, {"member": "Ru(C2H4)(CO)3", "BEB on Hartree–Fock's levels": 17.7, "BEB on G₀W₀'s levels": 20.9}, {"member": "Ru(C2H4)(CO)4", "BEB on Hartree–Fock's levels": 19.8, "BEB on G₀W₀'s levels": 23.6}], "agreement": {"BEB on G₀W₀'s levels against BEB on Hartree–Fock's levels": {"on_each_member's_sign": {"agree": 5, "disagree": 0}, "on_each_pair's_order": {"agree": 10, "disagree": 0}, "mean_difference": 2.84, "mean_absolute_difference_as_percent_of_the_mean_size": 17.5, "mean_absolute_difference_in_changes_between_members_as_percent_of_their_mean_size": 23.5}}}, {"quantity": "the mean static electronic polarisability, in Å³", "methods_and_checks": ["ωB97M-V without its VV10 term, in PySCF, with all electrons in x2c-TZVPPall and diffuse functions. The polarisability is the electronic part alone, from the dipole in small static fields. The check that follows covers only the members that are marked as within it. On 16 measured polarisabilities (of hydrides, halides, three metallocenes and OsO4), ωB97M-V is off by a mean of 0.31 Å³ (3.6%), which passes the limit of 6% that was set beforehand, as do its trends."], "members": [{"member": "Ru(C2H4)", "ωB97M-V": 9.86}, {"member": "Ru(C2H4)(CO)", "note": "The triplet of Ru(C2H4)(CO) lies too close to its singlet to be sure of its spin.", "ωB97M-V": 11.2}, {"member": "Ru(C2H4)(CO)2", "ωB97M-V": 13.9}, {"member": "Ru(C2H4)(CO)3", "ωB97M-V": 16.3}, {"member": "Ru(C2H4)(CO)4", "ωB97M-V": 18.0}]}]}